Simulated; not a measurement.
{"formula": "MgHg4Se5", "space_group": "I-4m2", "property": "shifts of the vibrations at Γ with pressure", "method": {"name": "harmonic modes at Γ, from force constants by displacements in r²SCAN+rVV10, in cells with 2% less and more volume, with the shape and atoms relaxed", "program": "The DFT code, with our own scripts for the modes and their slopes", "known_error": "In our only test on a metal, Sb, the slope was nearly twice the measured one, while in 14 insulators without moments, half of 62 measured slopes, all under 10 cm⁻¹ per GPa, were met within 0.4."}, "notes": ["A Grüneisen parameter is −d ln ν/d ln V, and a slope is that times the frequency over the bulk modulus, both at zero pressure and 0 K.", "Under 50 cm⁻¹ neither a Grüneisen parameter nor a slope counts as a value, since a small error in the forces can change them much.", "In our tests, two codes' Grüneisen parameters differed by up to 0.15 for lines above 170 cm⁻¹, and mostly by up to 0.4 for those from 90 to 150, and none under 90 was compared. For a line near 90 cm⁻¹ that pressure softens fast, they were −5.9 and −4.4.", "In our tests on 20 non-magnetic metals in r²SCAN, 1.5 times the k-points along each axis changed the highest line's Grüneisen parameter by 3% or less in 18, and by 10 and 14% in the other two.", "The k-points can move a metal's low modes far: in our tests a denser mesh raised one by half in one metal, and made a large imaginary one real in another.", "The values leave out spin–orbit coupling."], "caution": "Some of these results are doubtful; see the notes after them.", "values": {"highest_mode_slope_cm-1_per_GPa": 6.3, "highest_mode_gruneisen_parameter": 1.14, "least_gruneisen_parameter_of_modes_from_50_cm-1": 1.14, "modes": [{"frequency_cm-1": 10, "symmetry": "E", "allowed_in": "Raman and infrared", "gruneisen_parameter": null, "slope_cm-1_per_GPa": null, "kinetic_energy_and_motion": "Hg 86%"}, {"frequency_cm-1": 18, "symmetry": "E", "allowed_in": "Raman and infrared", "gruneisen_parameter": null, "slope_cm-1_per_GPa": null, "kinetic_energy_and_motion": "Hg 84%, Se 16%"}, {"frequency_cm-1": 22, "symmetry": "E", "allowed_in": "Raman and infrared", "gruneisen_parameter": null, "slope_cm-1_per_GPa": null, "kinetic_energy_and_motion": "Hg 81%, Se 18%"}, {"frequency_cm-1": 45, "symmetry": "E", "allowed_in": "Raman and infrared", "gruneisen_parameter": null, "slope_cm-1_per_GPa": null, "kinetic_energy_and_motion": "Se 66%, Mg 21%"}, {"frequency_cm-1": 55, "symmetry": "A1", "allowed_in": "Raman", "gruneisen_parameter": 1.4, "slope_cm-1_per_GPa": 1.4, "kinetic_energy_and_motion": "Hg 78%, Se 22%"}, {"frequency_cm-1": 65, "symmetry": "B2", "allowed_in": "Raman and infrared", "gruneisen_parameter": 1.5, "slope_cm-1_per_GPa": 1.8, "kinetic_energy_and_motion": "Hg 71%, Se 26%"}, {"frequency_cm-1": 92, "symmetry": "A1", "allowed_in": "Raman", "gruneisen_parameter": 1.3, "slope_cm-1_per_GPa": 2.2, "kinetic_energy_and_motion": "Hg 95%"}, {"frequency_cm-1": 117, "symmetry": "B2", "allowed_in": "Raman and infrared", "gruneisen_parameter": 1.8, "slope_cm-1_per_GPa": 4.0, "kinetic_energy_and_motion": "Se 57%, Hg 39%; stretches Hg–Se"}, {"frequency_cm-1": 129, "symmetry": "E", "allowed_in": "Raman and infrared", "gruneisen_parameter": 2.2, "slope_cm-1_per_GPa": 5.4, "kinetic_energy_and_motion": "Se 76%, Hg 23%; stretches Hg–Se"}, {"frequency_cm-1": 142, "symmetry": "E", "allowed_in": "Raman and infrared", "gruneisen_parameter": 2.1, "slope_cm-1_per_GPa": 5.8, "kinetic_energy_and_motion": "Se 82%, Hg 18%; stretches Hg–Se"}, {"frequency_cm-1": 149, "symmetry": "B2", "allowed_in": "Raman and infrared", "gruneisen_parameter": 1.7, "slope_cm-1_per_GPa": 4.8, "kinetic_energy_and_motion": "Se 76%, Hg 19%; stretches Hg–Se"}, {"frequency_cm-1": 156, "symmetry": "E", "allowed_in": "Raman and infrared", "gruneisen_parameter": 1.9, "slope_cm-1_per_GPa": 5.6, "kinetic_energy_and_motion": "Se 85%, Hg 15%; stretches Hg–Se"}, {"frequency_cm-1": 165, "symmetry": "E", "allowed_in": "Raman and infrared", "gruneisen_parameter": 1.9, "slope_cm-1_per_GPa": 5.9, "kinetic_energy_and_motion": "Se 86%; stretches Hg–Se"}, {"frequency_cm-1": 169, "symmetry": "A1", "allowed_in": "Raman", "gruneisen_parameter": 1.3, "slope_cm-1_per_GPa": 4.1, "kinetic_energy_and_motion": "Se 91%"}, {"frequency_cm-1": 171, "symmetry": "A1", "allowed_in": "Raman", "gruneisen_parameter": 1.44, "slope_cm-1_per_GPa": 4.7, "kinetic_energy_and_motion": "Se 83%, Hg 17%; stretches Hg–Se"}, {"frequency_cm-1": 171, "symmetry": "B2", "allowed_in": "Raman and infrared", "gruneisen_parameter": 1.5, "slope_cm-1_per_GPa": 4.9, "kinetic_energy_and_motion": "Se 94%; stretches Hg–Se"}, {"frequency_cm-1": 283, "symmetry": "E", "allowed_in": "Raman and infrared", "gruneisen_parameter": 2.04, "slope_cm-1_per_GPa": 11.0, "kinetic_energy_and_motion": "Mg 75%, Se 25%; stretches Mg–Se"}, {"frequency_cm-1": 290, "symmetry": "B2", "allowed_in": "Raman and infrared", "gruneisen_parameter": 1.14, "slope_cm-1_per_GPa": 6.3, "kinetic_energy_and_motion": "Mg 86%; stretches Mg–Se"}], "bulk_modulus_GPa": 53, "percent_change_of_axes_for_1_percent_of_volume": {"a": 0.32, "c": 0.37}}, "structure": {"cell": {"a": 4.322, "c": 30.379}, "sites": [["Mg", "2a", 0, 0, 0], ["Hg", "4e", 0, 0, 0.199], ["Hg", "4e", 0, 0, 0.403], ["Se", "2c", 0, 0.5, 0.25], ["Se", "4f", 0, 0.5, 0.0457], ["Se", "4f", 0, 0.5, 0.6481]], "relaxed_in": "r²SCAN+rVV10", "starting_structure": "a calculated one, made by putting other elements into a structure from the Materials Project or the Crystallography Open Database and relaxing it with the learned potential PET-OMat"}, "ground_state": {"method": "r²SCAN+rVV10", "program": "dft", "energy_above_hull_meV_per_atom": 31, "magnetic_order": "none"}, "notes_on_the_results": {"notes": ["The line at 10 cm⁻¹ would turn imaginary within the range of volume, so its slope holds only close to the relaxed crystal.", "If it's really a metal, free electrons largely hide the infrared lines.", "The lowest frequency is too near zero to tell whether the crystal would distort, since for such a vibration a real one under 20 cm⁻¹ can't be told from an imaginary one.", "Its harmonic spectrum, by frozen waves, leaves it unsettled whether any mode is imaginary.", "The remaining notes are on the crystal's structure and ground state.", "The ground state's bands, in r²SCAN+rVV10, touch or overlap only slightly, and that functional can close a real gap."]}, "run_times": {"this_property": ["r²SCAN+rVV10 relaxation in a fixed cell, 5 runs (10 atoms, 324 k-points): from 13 s (1 step) to 27 s (3 steps) on 16 vCPUs (AMD EPYC), summing to 1.8 min.", "r²SCAN+rVV10 finite-difference Γ-point phonons with their ground state, 3 runs (10 atoms, 324 k-points): 7.3 to 8.6 min each on 16 vCPUs (AMD EPYC), summing to 23 min.", "Together these used 6.7 vCPU-hours."]}}